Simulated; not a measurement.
{"material": "amorphous SiO₂/largely crystalline HfO₂ with an oxide layer of Lu", "family": "dipole layers between amorphous silica and largely crystalline hafnia", "design": {"dopant": "Lu", "codopant": null, "share": 50}, "added_cations_1e14_per_cm2": {"Lu": 7.26}, "method": "Learned potentials made this structure. NEP89 quenched the two films, and PET-MAD relaxed them, and then, with every mass set to 25 u, melted the middle of the stack at 5000 K, held it at 3200 K for 4.5 ps, cooled it to 1400 K in 9 ps and then to 100 K, and relaxed it. r²SCAN at 500 eV (PAW, Γ point, dipole correction) then relaxed it for up to 12 steps, towards 0.12 eV/Å. Atoms tagged 0 stayed where the potentials put them, and those tagged 2 moved as one body. The undoped stacks' and crystalline oxides' values were calculated beforehand in the DFT code, with the same PAW files. A threshold shift is the vacuum step of a blank, which is the same stack with a layer of HfO₂, less this stack's.", "check_against_measurements": "This method missed its check: for six elements, differences between mean shifts were 0.32 V off, where 0.25 was allowed and predicting no change gives 0.44. That supports a large change's direction, and not its size. The other quantities are unchecked. No measured shift was compared for Lu.", "limits": "There is no silicon channel, gate metal or fixed charge, and the layer was put at the interface by hand. The potentials have no explicit long-range electrostatics. PET-MAD's energies favour large dipoles more than r²SCAN's do, so it probably exaggerates differences between layers. The slab's free faces can set its gap. The melt's height is fixed by an assumed volume for each oxide, which the added thickness mostly repeats.", "note": "This is one small glass. Its step scatters from glass to glass by 0.6 to 1.2 V, depending on the layer, so only the mean of many is a prediction. A state's shares are as the DFT code divides it among the atoms, and another division would give other shares.", "zero_of_the_shifts": "The blank only adds HfO₂ to HfO₂, which should shift nothing, yet its vacuum step lies 0.26 ± 0.05 V from that of the stack with no layer, for an unknown cause. So the zero of these shifts is unsure by about that much, and those from the blank were mostly more negative than the measured ones. This layer's mean shift is negative from the blank and positive from the stack with no layer, so the calculation doesn't show which way it moves a threshold.", "threshold_shift_of_all_cells_V": {"mean": -0.252, "standard_error": 0.076, "cells": 128, "mean_from_the_stack_with_no_layer": 0.013}, "r2SCAN": {"vacuum_step_hafnia_less_silica_eV": -1.109, "slab_gap_eV": 3.892, "highest_filled_state_shares": {"O": 0.94, "Si": 0.0, "Hf": 0.06, "Lu": 0.0}, "lowest_empty_state_shares": {"O": 0.4, "Si": 0.01, "Hf": 0.57, "Lu": 0.03}, "threshold_shift_V": -0.411, "largest_force_left_eV_per_angstrom": 0.166, "dopants": {"Lu": {"effective_coordination_number": 5.34, "oxygen_bond_angstrom": 2.208, "share_of_its_oxygens_on_Si": 0.4, "share_of_its_oxygens_on_Hf": 0.6}}, "Si_O_Si_bridges": 39, "oxygens_on_one_Si": 18, "O_O_bonds": 0}, "structure_from_the_learned_potentials": {"cell_angstrom": [10.5, 10.5, 29.0], "elements": "O Si O Si O O O Si O O Si Si O O Si Si O Si O Si O O O O O O Si O O Si Si O Si O O O O O O O O O Si O Si Si Si Si O O O O O O O O Si Si O O O O Si Si O O Si O O O O Si O O Hf O Hf O O O O O O O Hf Hf O Hf O O O O O O O O O O O Hf O Hf O O O Hf Hf O Hf O Hf O O O O Hf O O O O O Hf Hf Hf O Hf O Hf O O O O O Hf Hf O Hf Hf Hf O Hf O Hf O O Lu Lu O O Lu O O Lu O O O Lu O Lu O Lu Lu O O", "tags": "10011010111001110001011000111001110010000001100101111000100010110011111012112111111111122212211122222221211122212221212122211111222121122221112211111111111111111111", "positions_angstrom": [[4.692, 3.73, 11.811], [8.084, 5.656, 6.637], [2.458, 1.23, 7.833], [1.909, 1.919, 11.204], [4.162, 6.393, 10.021], [4.621, 7.228, 5.542], [2.252, 2.959, 9.976], [8.967, 0.831, 7.221], [4.654, 6.913, 12.615], [6.191, 7.858, 10.461], [2.713, 2.325, 16.076], [7.81, 8.662, 6.838], [7.625, 8.585, 8.472], [8.662, 6.268, 10.939], [4.723, 7.485, 11.09], [6.607, 9.144, 9.585], [8.011, 5.58, 8.265], [2.859, 3.557, 5.804], [8.404, 7.239, 6.31], [8.942, 5.789, 12.471], [5.014, 1.647, 7.28], [10.152, 6.466, 13.256], [7.186, 10.14, 10.781], [6.356, 9.006, 6.206], [0.539, 3.223, 8.002], [4.599, 8.04, 8.005], [5.85, 2.793, 11.256], [9.407, 4.087, 9.839], [7.588, 5.759, 13.362], [5.016, 5.669, 5.956], [3.93, 6.607, 8.432], [8.602, 0.309, 13.083], [1.253, 7.378, 9.328], [4.066, 8.975, 11.1], [9.648, 1.973, 6.272], [4.716, 5.544, 7.534], [1.191, 0.722, 10.405], [10.43, 6.488, 8.989], [6.643, 5.344, 5.872], [5.637, 10.237, 8.795], [2.336, 6.854, 8.189], [2.965, 3.714, 7.415], [6.07, 1.26, 8.427], [8.943, 1.76, 11.034], [7.133, 5.493, 14.906], [10.417, 3.417, 6.483], [4.815, 8.59, 6.476], [8.521, 0.25, 11.448], [9.85, 0.458, 8.516], [9.698, 9.777, 10.906], [1.731, 7.916, 20.157], [2.805, 3.536, 15.015], [1.627, 7.244, 10.865], [3.967, 4.629, 5.209], [7.546, 1.38, 7.779], [0.984, 8.976, 9.081], [7.923, 10.27, 14.529], [3.644, 0.997, 6.691], [3.87, 9.921, 6.261], [9.304, 4.615, 6.252], [7.213, 3.684, 11.275], [1.226, 3.705, 5.5], [9.126, 5.66, 9.47], [8.769, 3.357, 11.123], [8.76, 9.914, 6.433], [3.258, 1.998, 5.444], [0.197, 10.222, 9.672], [4.208, 9.702, 13.872], [5.792, 2.214, 9.707], [1.34, 9.363, 13.835], [1.027, 2.339, 12.515], [2.073, 2.758, 8.368], [2.957, 4.103, 18.981], [3.268, 9.078, 21.969], [5.771, 0.341, 17.253], [9.35, 9.995, 15.286], [1.516, 7.964, 22.255], [9.761, 7.415, 17.651], [4.58, 0.227, 18.881], [3.393, 6.868, 18.108], [8.483, 2.72, 20.162], [8.412, 7.654, 20.177], [1.963, 0.358, 19.267], [1.223, 2.592, 20.069], [4.629, 0.036, 12.184], [3.399, 1.902, 19.122], [0.304, 5.394, 15.938], [10.267, 0.051, 23.358], [8.515, 4.148, 23.784], [5.014, 4.148, 23.791], [7.897, 4.227, 15.639], [8.518, 1.342, 23.732], [1.518, 9.402, 23.781], [4.92, 7.773, 20.054], [2.122, 1.0, 15.294], [5.061, 2.615, 20.074], [10.266, 9.078, 21.968], [8.515, 9.4, 23.783], [5.016, 6.591, 23.734], [3.268, 5.298, 23.36], [10.263, 1.301, 21.773], [3.268, 0.047, 23.36], [1.513, 6.592, 23.726], [7.636, 5.374, 18.599], [1.512, 1.344, 23.73], [0.04, 0.827, 19.649], [10.363, 7.442, 19.63], [9.617, 1.094, 17.856], [6.766, 0.049, 23.36], [3.269, 3.828, 21.969], [8.515, 2.712, 22.258], [7.262, 0.932, 15.528], [6.762, 3.829, 21.97], [3.268, 1.301, 21.778], [5.017, 9.399, 23.787], [0.881, 3.852, 18.577], [6.761, 6.552, 21.778], [2.955, 7.45, 15.008], [6.764, 9.08, 21.968], [10.109, 9.45, 19.292], [10.266, 6.55, 21.773], [8.515, 7.964, 22.257], [6.765, 5.297, 23.362], [9.037, 5.637, 16.965], [1.652, 2.606, 17.286], [2.708, 9.512, 15.33], [7.102, 9.537, 17.797], [8.647, 2.346, 16.483], [1.519, 4.15, 23.783], [3.268, 6.551, 21.776], [5.02, 1.342, 23.736], [6.859, 2.268, 17.773], [8.518, 6.589, 23.727], [6.663, 6.806, 19.71], [6.843, 3.43, 19.382], [10.267, 3.826, 21.968], [5.016, 7.961, 22.259], [1.518, 2.712, 22.256], [10.267, 5.298, 23.357], [0.809, 5.801, 18.818], [3.561, 5.841, 19.748], [1.809, 8.892, 17.059], [5.015, 2.711, 22.26], [6.765, 1.303, 21.776], [9.438, 4.166, 12.417], [0.659, 4.18, 14.056], [4.066, 4.801, 13.436], [5.525, 5.6, 14.892], [7.695, 6.694, 15.861], [9.111, 9.463, 17.357], [3.248, 1.281, 11.828], [2.12, 5.343, 13.154], [5.237, 7.892, 14.636], [9.528, 3.755, 17.709], [10.012, 2.404, 15.034], [4.576, 9.434, 16.396], [3.187, 9.036, 18.852], [4.004, 1.91, 17.027], [1.8, 6.794, 16.718], [6.017, 1.485, 12.226], [1.559, 7.36, 12.897], [0.322, 0.744, 13.929], [6.905, 9.105, 14.204], [5.436, 5.18, 19.788]]}, "structure_after_r2SCAN": {"cell_angstrom": [10.5, 10.5, 29.0], "elements": "O Si O Si O O O Si O O Si Si O O Si Si O Si O Si O O O O O O Si O O Si Si O Si O O O O O O O O O Si O Si Si Si Si O O O O O O O O Si Si O O O O Si Si O O Si O O O O Si O O Hf O Hf O O O O O O O Hf Hf O Hf O O O O O O O O O O O Hf O Hf O O O Hf Hf O Hf O Hf O O O O Hf O O O O O Hf Hf Hf O Hf O Hf O O O O O Hf Hf O Hf Hf Hf O Hf O Hf O O Lu Lu O O Lu O O Lu O O O Lu O Lu O Lu Lu O O", "tags": "10011010111001110001011000111001110010000001100101111000100010110011111012112111111111122212211122222221211122212221212122211111222121122221112211111111111111111111", "positions_angstrom": [[4.673, 3.747, 11.703], [8.084, 5.656, 6.637], [2.458, 1.23, 7.833], [2.002, 1.854, 11.16], [4.17, 6.358, 10.006], [4.621, 7.228, 5.542], [2.275, 2.925, 9.959], [8.967, 0.831, 7.221], [4.756, 6.882, 12.561], [6.267, 7.742, 10.384], [2.9, 2.227, 15.775], [7.81, 8.662, 6.838], [7.625, 8.585, 8.472], [8.734, 6.258, 10.931], [4.799, 7.437, 11.042], [6.563, 9.096, 9.563], [8.011, 5.58, 8.265], [2.859, 3.557, 5.804], [8.404, 7.239, 6.31], [8.947, 5.711, 12.441], [5.014, 1.647, 7.28], [10.129, 6.32, 13.338], [7.05, 10.098, 10.839], [6.356, 9.006, 6.206], [0.539, 3.223, 8.002], [4.599, 8.04, 8.005], [5.868, 2.835, 11.217], [9.431, 4.076, 9.779], [7.527, 5.717, 13.211], [5.016, 5.669, 5.956], [3.93, 6.607, 8.432], [8.603, 0.337, 12.987], [1.249, 7.379, 9.307], [4.204, 8.948, 11.003], [9.648, 1.973, 6.272], [4.716, 5.544, 7.534], [1.144, 0.678, 10.47], [10.43, 6.488, 8.989], [6.643, 5.344, 5.872], [5.637, 10.237, 8.795], [2.336, 6.854, 8.189], [2.965, 3.714, 7.415], [6.07, 1.26, 8.427], [8.865, 1.741, 10.911], [7.135, 5.474, 14.764], [10.417, 3.417, 6.483], [4.815, 8.59, 6.476], [8.444, 0.248, 11.369], [9.85, 0.458, 8.516], [9.587, 9.744, 10.815], [1.87, 8.082, 19.735], [2.955, 3.486, 14.786], [1.644, 7.231, 10.83], [3.967, 4.629, 5.209], [7.546, 1.38, 7.779], [0.984, 8.976, 9.081], [8.017, 10.101, 14.364], [3.644, 0.997, 6.691], [3.87, 9.921, 6.261], [9.304, 4.615, 6.252], [7.211, 3.75, 11.152], [1.226, 3.705, 5.5], [9.139, 5.652, 9.452], [8.75, 3.341, 11.03], [8.76, 9.914, 6.433], [3.258, 1.998, 5.444], [0.174, 10.205, 9.665], [4.373, 9.705, 13.729], [5.787, 2.19, 9.706], [1.403, 9.337, 13.621], [1.147, 2.33, 12.458], [2.073, 2.758, 8.368], [3.174, 4.164, 18.423], [3.405, 9.252, 21.51], [5.889, 0.263, 17.113], [9.45, 9.728, 15.033], [1.652, 8.138, 21.795], [10.02, 7.37, 17.246], [4.745, 0.334, 18.711], [3.547, 6.957, 17.697], [8.568, 2.897, 19.754], [8.577, 7.819, 19.723], [2.123, 0.428, 18.933], [1.368, 2.741, 19.591], [4.828, 0.021, 12.049], [3.498, 2.009, 18.799], [0.619, 5.116, 15.993], [10.403, 0.225, 22.898], [8.652, 4.323, 23.324], [5.151, 4.322, 23.332], [7.974, 4.224, 15.421], [8.654, 1.517, 23.273], [1.655, 9.577, 23.322], [5.014, 7.959, 19.646], [2.238, 0.986, 14.94], [5.166, 2.833, 19.676], [10.402, 9.253, 21.509], [8.651, 9.575, 23.324], [5.152, 6.765, 23.274], [3.404, 5.472, 22.9], [10.4, 1.475, 21.314], [3.405, 0.222, 22.901], [1.65, 6.766, 23.267], [7.863, 5.547, 18.276], [1.649, 1.518, 23.271], [0.221, 0.896, 19.242], [10.546, 7.486, 19.271], [9.623, 1.029, 17.53], [6.903, 0.223, 22.9], [3.405, 4.003, 21.509], [8.651, 2.887, 21.798], [7.413, 0.68, 15.481], [6.899, 4.004, 21.511], [3.404, 1.476, 21.318], [5.153, 9.574, 23.328], [1.086, 3.972, 18.002], [6.897, 6.726, 21.318], [3.005, 7.451, 14.749], [6.9, 9.254, 21.508], [10.3, 9.504, 18.898], [10.402, 6.725, 21.314], [8.651, 8.138, 21.798], [6.901, 5.472, 22.902], [9.124, 5.612, 16.694], [1.859, 2.435, 17.012], [2.799, 9.53, 15.062], [7.058, 9.184, 17.728], [8.679, 2.326, 16.293], [1.655, 4.324, 23.324], [3.404, 6.726, 21.317], [5.156, 1.516, 23.276], [6.914, 2.288, 17.5], [8.654, 6.764, 23.268], [6.79, 7.153, 19.155], [6.938, 3.622, 19.02], [10.404, 4.001, 21.509], [5.153, 8.136, 21.799], [1.654, 2.887, 21.797], [10.404, 5.472, 22.897], [1.13, 5.851, 18.647], [3.685, 5.9, 19.306], [1.888, 8.986, 16.768], [5.152, 2.886, 21.801], [6.901, 1.478, 21.316], [9.429, 4.089, 12.354], [0.75, 4.06, 13.917], [4.087, 4.815, 13.334], [5.536, 5.554, 14.853], [7.738, 6.703, 15.652], [9.109, 9.394, 17.135], [3.364, 1.182, 11.673], [2.13, 5.303, 13.016], [5.3, 7.838, 14.54], [9.598, 3.732, 17.468], [10.049, 2.317, 14.844], [4.63, 9.407, 16.29], [3.362, 9.132, 18.488], [4.21, 1.785, 16.659], [1.85, 6.882, 16.489], [6.1, 1.587, 12.241], [1.516, 7.296, 12.843], [0.347, 0.676, 13.733], [6.967, 9.002, 13.948], [5.606, 5.43, 19.252]]}, "run_times": ["melt and quench of 2 cells with the learned potential PET-MAD, 64 runs (164 atoms): 2,737 to 4,659 s each on 4 vCPUs (AMD EPYC, Intel Xeon).", "r²SCAN relaxation, 128 runs (164 atoms): 130 to 1,307 s each on 16 vCPUs (AMD EPYC, Intel Xeon).", "HSE06 single point, 4 runs (164 atoms): 473 to 563 s each on 16 vCPUs (AMD EPYC)."]}